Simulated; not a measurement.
{"formula": "Na4PuMo4O16", "space_group": "I4_1/a", "property": "relaxed structure and formation energy", "method": {"name": "r²SCAN", "program": "dft", "known_error": "On compounds of Pa to Cm in our tests, with or without rVV10, it missed over 50 measured formation enthalpies by 0.07 to 0.08 eV per atom and 147 volumes by 2.2% on average."}, "notes": ["The values with spin–orbit coupling rest on a further run, with no atom moved and the spins started along c. All the others leave it out. With Pa to Cm we haven't tested the coupling's effect on the formation energy against measurement, and it can differ much between functionals and between programs.", "The hull is built from a list of measured and predicted phases of these elements, in the same method. Most of those were relaxed by a learned potential and then loosely by DFT, which in a few left the potential's cell as it was.", "In our tests the cohesive energies of 22 transition metals missed by 0.4 eV per atom on average, and a compound carries its elements' errors in proportion.", "In our tests the cohesive energies of Th to Cm missed by up to 1 eV per atom.", "The density takes Pu's mass number as 244.", "A label such as O1 counts that element's sites, in the structure's order.", "The formation energy is relative to bcc Na, distorted δ-Pu (not its usual form, antiferromagnetic in r²SCAN, unlike the real metal), bcc Mo and O₂ molecules.", "Our list of phases has no other structure of this formula, so none was compared.", "A partly filled 5f shell has several states in r²SCAN, and a calculation can end in one that is up to 0.1 eV per atom above the lowest, with another gap and another ranking of the magnetic orders.", "The moments on plutonium are the spins alone, without the orbital moment, which opposes the spin and is usually as large or larger. The real moments on plutonium, and their order, may be quite different, or they may vanish.", "Plutonium has no stable isotope, so this crystal is radioactive.", "With spin–orbit coupling a gap in r²SCAN is usually too narrow, so it needn't be nearer the real one than the gap without.", "r²SCAN can choose the wrong magnetic order, or give one to a crystal that really has none."], "caution": "Some of these results are doubtful; see the notes after them.", "structure": {"origin_choice": 2, "cell": {"a": 11.323, "c": 11.664}, "sites": [["Na", "16f", 0.1167, 0.0298, 0.346], ["Pu", "4a", 0, 0.25, 0.125], ["Mo", "16f", 0.0896, 0.0679, 0.8719], ["O", "16f", 0.0406, 0.4059, 0.7982], ["O", "16f", 0.0603, 0.364, 0.2812], ["O", "16f", 0.0844, 0.4251, 0.0558], ["O", "16f", 0.1789, 0.4569, 0.4748]], "relaxed_in": "r²SCAN", "before_relaxation": {"source": "a calculated one from the Materials Project", "space_group": "I4_1/a", "origin_choice": 2, "cell": {"a": 11.383, "c": 12.014}, "sites": [["Na", "16f", 0.1078, 0.0224, 0.3463], ["Pu", "4a", 0, 0.25, 0.125], ["Mo", "16f", 0.0947, 0.0689, 0.8774], ["O", "16f", 0.0348, 0.4003, 0.8033], ["O", "16f", 0.0604, 0.368, 0.2732], ["O", "16f", 0.0873, 0.4237, 0.0535], ["O", "16f", 0.1724, 0.466, 0.4653]]}}, "values": {"formation_energy_eV_per_atom": -2.377, "energy_above_hull_meV_per_atom": 0, "cohesive_energy_eV_per_atom": 5.4, "band_gap_eV": 1.77, "gap_is_direct": true, "least_direct_gap_eV": 1.77, "density_g_per_cm3": 4.33, "volume_Å3_per_atom": 14.95, "magnetic_order": "antiferromagnetic", "kind_of_order_is_decided_in_this_method": false, "net_moment_μB_per_formula_unit": 0.0, "formation_energy_with_spin_orbit_eV_per_atom": -2.383, "band_gap_with_spin_orbit_eV": 1.65, "dimensions_of_bonding": 3, "is_polar": false, "nearest_neighbours_Å": {"Mo–O": 1.73, "Pu–O": 2.34, "Na–O": 2.35}, "neighbours": {"Na": "6 O at 2.35 to 2.46 Å", "Pu": "8 O at 2.34 Å [PuO₈ triangular dodecahedron]", "Mo": "4 O at 1.73 to 1.82 Å [MoO₄ tetrahedron, angles 106 to 113°]", "O1 and O4": "1 Mo at 1.73 to 1.74 Å and 2 Na at 2.35 to 2.44 Å", "O2 and O3": "1 Mo at 1.80 to 1.82 Å, 1 Pu at 2.34 Å and 1 Na at 2.44 to 2.46 Å"}, "shortest_distances_of_other_pairs_Å": {"Na–Mo": 3.52, "Na–Na": 3.64, "Pu–Mo": 3.74, "Na–Pu": 3.82, "Mo–Mo": 3.93}, "lowest_mixture_of_other_formulas": [{"formula": "Na2Mo2O7", "space_group": "Cmce", "share_of_atoms": 0.88, "formation_energy_eV_per_atom": -2.205, "structure_is_from": "the Materials Project"}, {"formula": "PuO2", "space_group": "Fm-3m", "share_of_atoms": 0.12, "formation_energy_eV_per_atom": -3.581, "structure_is_from": "the Materials Project"}], "energy_above_that_mixture_meV_per_atom": -7}, "notes_on_the_results": {"notes": ["DFT reaches this structure both by itself and after a learned potential has taken the relaxation's first steps. No distortion of lower symmetry was looked for, except any that an order of spins or orbitals brings, so the crystal may be unstable against one.", "Through its 6 O, Na shares edges with 2 Na and 1 Pu, and corners with 6 Mo. Through its 8 O, Pu shares edges with 4 Na, and corners with 8 Mo. Through its 4 O, Mo shares corners with 6 Na and 2 Pu.", "The relaxed crystal is itself among the listed phases, one from the Materials Project, and the Materials Project or the COD lists a sample in its space group.", "The magnetic order is undecided, since the lowest states are too close to rank with confidence.", "The gap depends on the order: in r²SCAN and on the same k-points, another state, with a net moment of 4.0 μB per formula unit, has a gap that is 0.12 eV narrower.", "A distortion to a lower symmetry strains the crystal by up to 0.8% and shifts atoms by up to 0.04 Å, which is averaged out in the structure that is given. Before that averaging, Pu has 8 O at 2.31 to 2.36 Å.", "The band gap is direct, at the zone-boundary point k = (0.5, 0.5, 0). The conduction bands are as low at the zone-boundary point k = (0, 0, 1), to within 0.01 eV. r²SCAN puts the filled 5f levels of plutonium too high and the empty ones too low, so the real gap may be much wider than r²SCAN's, as it was by 1.5 to 2 eV in our tests of three dioxides. Here k is in the reciprocal axes of the conventional cell.", "Its band edges weren't searched for again with spin–orbit coupling, so its gap with that may be too wide.", "A run with spin–orbit coupling can settle in several states, so it was started both afresh and from the saved density of a run without the coupling. The start from the density gives the values with the coupling, since it ended 45 meV per Pu atom below the fresh start, which had a gap of 1.64 eV. These starts can't rule out a still lower state. Each run that read the density was on the DFT code, and its time includes a repeat of the run that saved it."]}, "run_times": {"relaxation_and_ground_state": ["The learned potential PET-OMat, first guess at the structure, which DFT may not use (50 atoms): 13 s on 4 vCPUs (AMD EPYC).", "r²SCAN single point, 12 runs (spin-polarised): from 52 s (50 atoms, 16 k-points) to 19 min (100 atoms, 32 k-points) on 16 vCPUs (AMD EPYC), summing to 49 min.", "r²SCAN single point, 2 runs (50 atoms, 2×2×2 k-mesh, spin-polarised, light settings): 78 s to 2.0 min each on 4 vCPUs (AMD EPYC).", "r²SCAN relaxation, 6 runs (spin-polarised): from 2.4 min (50 atoms, 2×2×2 k-mesh, 6 steps) to 38 min (100 atoms, 32 k-points, 2 steps) on 16 vCPUs (AMD EPYC), summing to 92 min.", "r²SCAN single point with band energies, 3 runs (50 atoms, spin-polarised): from 2.0 min (2×2×2 k-mesh, bands at 10 k-points) to 9.9 min (60 k-points, bands at 55 k-points) on 16 vCPUs (AMD EPYC), summing to 19 min.", "r²SCAN+SOC single point with band energies, 2 runs (50 atoms, 2×2×2 k-mesh, bands at 10 k-points): 16 to 21 min each on 16 vCPUs.", "Together these used 53 vCPU-hours."]}}